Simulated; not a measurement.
{"formula": "Sc6O", "space_group": "P-31m", "property": "surface energy and work function", "of": {"face": "(0 0 0 1)", "termination": "half a plane of O, with 3 Sc at 1.32 Å beneath it as cut"}, "method": {"name": "r²SCAN on a slab", "program": "dft", "known_error": "In our r²SCAN tests on four faces of Fe and Ni, work functions were 0.25 to 1.0 eV too low, and Fe's mean surface energy matched measurement; other magnets' are untested."}, "notes": ["The slab was started in the crystal's magnetic order, and no other was tried at the face.", "The surface stress is rough: in our test on one face of a metal, it went from 0.8 to 1.9 N/m with the mesh and the thickness.", "The cut leaves half of one plane on each side, and a face that ends in a whole plane can have very different values.", "The cut breaks 32.5 Sc–Sc (3.21 to 3.31 Å) and 10.8 Sc–O (2.25 Å) bonds per nm², for the two new faces together.", "The slab is bare and stoichiometric. A learned potential (PET-OMat) chose its cut and starting positions, from which r²SCAN relaxed it. A reconstruction may have been missed, and no other thickness was tried.", "The remaining notes are on the crystal's structure and ground state.", "r²SCAN can give a metal moments that are too large, or that the real one lacks, and can choose the wrong order."], "values": {"surface_energy_J_per_m2": 1.28, "work_function_eV": 3.7, "tensile_surface_stress_averaged_over_directions_N_per_m": 0.0, "outer_atoms_move_out_from_slab_middle_A": {"O": -0.36}}, "structure": {"cell": {"a": 5.653, "c": 5.287}, "sites": [["Sc", "6k", 0.3229, 0, 0.2492], ["O", "1a", 0, 0, 0]], "relaxed_in": "r²SCAN", "starting_structure": "a calculated one, made by putting other elements into a structure from the Materials Project or the Crystallography Open Database and relaxing it with the learned potential PET-OMat", "slab": {"atoms": 28, "thickness_A": 10.6, "surface_cell": {"a": 5.65, "b": 9.79, "gamma": 90.0}}}, "ground_state": {"method": "r²SCAN", "program": "dft", "energy_above_hull_meV_per_atom": 17, "magnetic_order": "antiferromagnetic"}, "notes_on_the_results": {"notes": ["Another cut of this face gives 1.36 J/m²."]}, "run_times": {"this_property": ["The learned potential PET-OMat, first guess at the structure, which DFT may not use (14 atoms): 9 s on 4 vCPUs (AMD EPYC).", "The learned potential PET-OMat, screening and relaxations of candidate slabs, 4 runs: from 39 s (at most 96 atoms, 1 face) to 3.1 min (at most 96 atoms, 12 faces) on 16 vCPUs (AMD EPYC), summing to 7.6 min.", "r²SCAN relaxation in a fixed cell, 4 runs (spin-polarised, cell with vacuum): from 36 s (14 atoms, 49 k-points, 5 steps) to 5.7 min (70 atoms, 16 k-points, 5 steps) on 16 vCPUs (AMD EPYC), summing to 13 min.", "r²SCAN single point, 8 runs (spin-polarised): from 23 s (14 atoms, 100 k-points, cell with vacuum) to 5.5 min (70 atoms, 30 k-points, cell with vacuum) on 16 vCPUs (AMD EPYC), summing to 21 min.", "Together these used 11 vCPU-hours.", "These runs were for 4 cuts of its faces together."]}}